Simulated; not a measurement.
{"material": "amorphous SiO₂/largely crystalline HfO₂ with an oxide layer of Gd, at 3.6×10¹⁴ cations/cm²", "family": "thinner and thicker dipole layers between amorphous silica and largely crystalline hafnia", "design": {"dopant": "Gd", "codopant": null, "share": 50, "cations": 4}, "added_cations_1e14_per_cm2": {"Gd": 3.63}, "method": "Learned potentials made this structure. NEP89 quenched the two films, and PET-MAD relaxed them, and then, with every mass set to 25 u, melted the middle of the stack at 5000 K, held it at 3200 K for 4.5 ps, cooled it to 1400 K in 9 ps and then to 100 K, and relaxed it. r²SCAN in VASP at 420 eV (PAW, Γ point, dipole correction) then relaxed it for up to 12 steps, towards 0.12 eV/Å. Atoms tagged 0 stayed where the potentials put them, and those tagged 2 moved as one body. A threshold shift is the vacuum step of a blank, which is the same stack with a layer of HfO₂, less this stack's. The learned potential is poor for open 4f shells, so it melted Y in place of Gd, and only the DFT relaxation tells the two apart. There Gd is trivalent, with its 4f electrons held in the core, so their levels are left out of the gap. Our DFT code has no PAW file of Eu, Gd or Yb with 4f in the core, so VASP calculated these cells. The undoped ones are our DFT code's. The blank's layer has as many cations as this one. What HSE06 adds to the blank is taken from a blank with eight. No cell was tested for whether bonds still join the silica to the hafnia.", "check_against_measurements": "At this dose the method failed its check. With La, Al and Y, mean shifts from the blank were 0.165 V off, where predicting no shift gives 0.166, though the three came out in the measured order. From the stack with no layer, which wasn't the check's zero, they were 0.05 V off. The measured values were interpolated or scaled from other doses, and the other elements and quantities are unchecked at this one. Measured with Gd alone, in other stacks: about −0.35 V from a cap of unknown dose, though +0.11 V without the gate's silicon overlayer (Caraveo-Frescas et al., Applied Physics Letters, 2012).", "limits": "There is no silicon channel, gate metal or fixed charge, and the layer was put at the interface by hand. The potentials have no explicit long-range electrostatics. PET-MAD's energies favour large dipoles more than r²SCAN's do, so it probably exaggerates differences between layers. The slab's free faces can set its gap. The melt's height is fixed by an assumed volume for each oxide, which the added thickness mostly repeats.", "note": "This is one small glass. Its step scatters from glass to glass by 0.6 to 1.2 V, depending on the layer, so only the mean of many is a prediction. A state's shares are of its weight inside VASP's PAW spheres, and another division would give other shares.", "zero_of_the_shifts": "The blank only adds HfO₂ to HfO₂, which should shift nothing, yet its vacuum step lies 0.21 ± 0.05 V from that of the stack with no layer, for an unknown cause. So the zero of these shifts is unsure by about that much, and those from the blank were mostly more negative than the measured ones.", "threshold_shift_of_all_cells_V": {"mean": -0.266, "standard_error": 0.08, "cells": 127, "mean_from_the_stack_with_no_layer": -0.051}, "r2SCAN": {"vacuum_step_hafnia_less_silica_eV": -0.234, "slab_gap_eV": 4.388, "highest_filled_state_shares": {"O": 0.94, "Si": 0.0, "Hf": 0.04, "Gd": 0.02}, "lowest_empty_state_shares": {"O": 0.56, "Si": 0.38, "Hf": 0.01, "Gd": 0.06}, "threshold_shift_V": -1.036, "largest_force_left_eV_per_angstrom": 0.29, "dopants": {"Gd": {"effective_coordination_number": 4.78, "oxygen_bond_angstrom": 2.258, "share_of_its_oxygens_on_Si": 0.47, "share_of_its_oxygens_on_Hf": 0.65}}, "Si_O_Si_bridges": 43, "oxygens_on_one_Si": 9, "O_O_bonds": 0}, "structure_from_the_learned_potentials": {"cell_angstrom": [10.5, 10.5, 28.0], "elements": "O O Si Si O O O O O Si O O O Si Si Si O O Si O Si O O Si O Si O Si O O O O O O O Si Si O Si O Si Si Si O O O Si Si O Si O O O O Si O O Si O O O O O O Si O O O O O Si O Hf O O O O Hf Hf Hf O O O O O Hf O Hf O Hf O O O O Hf Hf O O Hf O O O Hf Hf Hf O O O O Hf O O Hf O O Hf Hf O O O O O O O O Hf O Hf O O O O Hf O O O Hf Hf O Hf O O Hf O Gd Gd O O O Gd O O O Gd", "tags": "0101110001010011111010110011101101100000001000010100000110111011010100112212122211112121211122221212111212221122211211221221111211121221222112121111111111", "positions_angstrom": [[4.548, 9.423, 6.386], [9.821, 3.441, 9.454], [1.286, 8.733, 8.996], [0.197, 2.136, 9.91], [3.757, 2.621, 10.859], [9.939, 0.826, 10.497], [8.358, 1.677, 8.557], [8.595, 7.397, 7.85], [8.01, 4.345, 7.662], [4.428, 6.608, 10.408], [7.079, 8.586, 5.897], [6.498, 8.17, 13.632], [4.397, 6.359, 8.773], [4.321, 5.8, 7.277], [2.893, 9.34, 11.249], [2.032, 8.86, 14.362], [9.158, 8.743, 10.132], [4.024, 4.023, 15.102], [8.922, 5.226, 11.657], [0.946, 1.65, 8.539], [9.366, 7.315, 9.31], [2.76, 8.645, 8.308], [5.863, 1.27, 9.772], [3.745, 3.893, 11.83], [8.089, 6.135, 5.671], [7.242, 4.876, 6.317], [2.573, 9.272, 12.792], [4.237, 1.497, 9.845], [3.595, 0.093, 10.481], [6.336, 0.711, 5.415], [3.524, 7.937, 10.746], [3.78, 5.262, 10.98], [6.229, 2.314, 7.454], [8.096, 6.313, 12.609], [0.193, 2.89, 13.611], [0.662, 1.818, 6.928], [0.393, 9.435, 6.321], [3.767, 2.085, 8.388], [6.037, 2.273, 5.856], [2.039, 2.406, 6.352], [8.977, 3.139, 8.126], [6.831, 1.205, 8.455], [9.937, 9.824, 11.057], [0.237, 0.528, 6.022], [6.647, 10.227, 7.834], [4.456, 2.57, 5.716], [3.451, 2.866, 6.971], [6.539, 6.808, 12.767], [1.895, 8.942, 5.879], [0.872, 3.678, 12.432], [9.952, 2.892, 6.843], [6.951, 3.549, 5.345], [3.434, 4.455, 7.253], [9.718, 8.455, 5.728], [8.378, 7.651, 6.263], [5.049, 3.625, 12.728], [1.063, 2.778, 11.079], [3.227, 8.516, 6.734], [5.644, 5.832, 13.818], [0.009, 5.142, 12.258], [4.0, 1.825, 16.762], [3.613, 6.975, 6.406], [2.417, 4.06, 12.744], [2.277, 10.261, 15.124], [6.135, 9.835, 6.336], [8.934, 6.028, 10.196], [0.512, 7.299, 9.172], [5.827, 6.82, 11.261], [0.296, 9.447, 7.934], [5.799, 5.492, 6.711], [5.338, 4.206, 14.212], [1.271, 9.411, 10.517], [1.595, 0.29, 21.125], [5.43, 9.044, 20.646], [6.349, 5.766, 16.816], [0.226, 0.294, 22.598], [1.399, 7.227, 19.01], [9.432, 2.039, 22.226], [1.594, 7.29, 21.124], [9.432, 9.038, 22.228], [3.644, 5.64, 17.025], [8.405, 0.693, 15.194], [4.107, 0.225, 18.672], [8.622, 7.089, 15.455], [5.475, 7.293, 22.604], [7.93, 7.277, 17.381], [8.287, 0.289, 22.654], [5.148, 5.534, 18.521], [2.707, 2.04, 20.842], [0.05, 5.676, 18.542], [4.068, 7.318, 18.799], [6.663, 0.225, 18.868], [0.227, 7.292, 22.599], [8.286, 3.79, 22.653], [4.179, 9.038, 22.229], [6.843, 7.29, 21.13], [3.901, 8.931, 16.902], [0.18, 5.546, 20.641], [2.656, 0.218, 17.078], [7.955, 2.04, 20.842], [0.521, 8.208, 14.355], [6.606, 2.064, 17.003], [7.599, 3.92, 16.797], [1.594, 3.79, 21.125], [5.245, 9.008, 18.503], [8.286, 7.289, 22.655], [5.475, 0.292, 22.603], [7.956, 5.541, 20.841], [4.032, 3.68, 18.518], [5.247, 1.952, 18.469], [7.957, 9.039, 20.842], [5.475, 3.792, 22.604], [4.179, 5.539, 22.23], [2.969, 7.63, 14.948], [9.395, 7.428, 18.79], [4.18, 2.038, 22.231], [8.062, 0.641, 17.247], [0.976, 5.916, 16.724], [0.18, 9.044, 20.642], [5.429, 5.544, 20.647], [6.601, 7.255, 19.024], [0.226, 3.791, 22.597], [3.034, 3.791, 22.653], [6.421, 8.642, 16.816], [1.511, 2.1, 16.932], [0.23, 2.036, 18.498], [8.777, 5.298, 17.745], [6.844, 0.289, 21.131], [9.435, 0.411, 18.747], [1.041, 3.884, 18.938], [9.012, 4.198, 15.322], [3.035, 0.289, 22.653], [2.564, 7.346, 17.31], [0.18, 2.045, 20.64], [2.708, 9.04, 20.838], [1.43, 0.339, 18.924], [9.431, 5.54, 22.227], [6.843, 3.79, 21.13], [5.428, 2.045, 20.646], [3.03, 3.57, 16.768], [1.305, 9.011, 17.132], [3.034, 7.29, 22.652], [10.42, 9.153, 18.531], [2.707, 5.54, 20.84], [8.574, 2.633, 13.898], [8.942, 9.12, 14.59], [6.652, 3.554, 14.839], [8.946, 9.196, 16.991], [9.052, 2.492, 17.469], [10.259, 5.914, 14.866], [8.321, 3.782, 11.932], [6.555, 3.873, 18.888], [9.6, 9.751, 12.565], [5.171, 7.527, 15.376]]}, "structure_after_r2SCAN": {"cell_angstrom": [10.5, 10.5, 28.0], "elements": "O O Si Si O O O O O Si O O O Si Si Si O O Si O Si O O Si O Si O Si O O O O O O O Si Si O Si O Si Si Si O O O Si Si O Si O O O O Si O O Si O O O O O O Si O O O O O Si O Hf O O O O Hf Hf Hf O O O O O Hf O Hf O Hf O O O O Hf Hf O O Hf O O O Hf Hf Hf O O O O Hf O O Hf O O Hf Hf O O O O O O O O Hf O Hf O O O O Hf O O O Hf Hf O Hf O O Hf O Gd Gd O O O Gd O O O Gd", "tags": "0101110001010011111010110011101101100000001000010100000110111011010100112212122211112121211122221212111212221122211211221221111211121221222112121111111111", "positions_angstrom": [[4.548, 9.423, 6.386], [9.821, 3.47, 9.44], [1.286, 8.733, 8.996], [0.262, 2.219, 9.904], [3.956, 2.786, 10.888], [10.017, 0.928, 10.538], [8.358, 1.677, 8.557], [8.595, 7.397, 7.85], [8.01, 4.345, 7.662], [4.485, 6.723, 10.391], [7.079, 8.586, 5.897], [6.649, 8.543, 13.387], [4.397, 6.359, 8.773], [4.321, 5.8, 7.277], [2.961, 9.477, 11.197], [2.38, 9.383, 14.381], [9.201, 8.853, 10.03], [4.089, 4.641, 15.069], [8.965, 5.391, 11.63], [0.946, 1.65, 8.539], [9.373, 7.381, 9.288], [2.76, 8.645, 8.308], [5.894, 1.312, 9.775], [3.831, 4.04, 11.89], [8.089, 6.135, 5.671], [7.242, 4.876, 6.317], [2.765, 9.577, 12.746], [4.285, 1.618, 9.864], [3.579, 0.236, 10.403], [6.336, 0.711, 5.415], [3.577, 8.062, 10.718], [3.835, 5.432, 11.067], [6.229, 2.314, 7.454], [8.194, 6.558, 12.521], [0.16, 2.84, 13.361], [0.662, 1.818, 6.928], [0.393, 9.435, 6.321], [3.767, 2.085, 8.388], [6.037, 2.273, 5.856], [2.039, 2.406, 6.352], [8.977, 3.139, 8.126], [6.831, 1.205, 8.455], [10.016, 9.893, 10.98], [0.237, 0.528, 6.022], [6.647, 10.227, 7.834], [4.456, 2.57, 5.716], [3.451, 2.866, 6.971], [6.665, 7.131, 12.613], [1.895, 8.942, 5.879], [0.926, 3.756, 12.347], [9.952, 2.892, 6.843], [6.951, 3.549, 5.345], [3.434, 4.455, 7.253], [9.718, 8.455, 5.728], [8.378, 7.651, 6.263], [5.133, 3.893, 12.828], [1.218, 2.942, 10.944], [3.227, 8.516, 6.734], [5.748, 6.243, 13.699], [0.065, 5.229, 12.185], [4.355, 2.55, 16.762], [3.613, 6.975, 6.406], [2.457, 4.133, 12.75], [2.712, 10.829, 15.022], [6.135, 9.835, 6.336], [8.935, 6.104, 10.143], [0.512, 7.299, 9.172], [5.932, 7.016, 11.113], [0.296, 9.447, 7.934], [5.799, 5.492, 6.711], [5.44, 4.677, 14.217], [1.306, 9.448, 10.494], [2.102, 0.944, 21.0], [5.936, 9.699, 20.521], [6.824, 6.385, 16.764], [0.733, 0.948, 22.473], [1.878, 7.846, 18.895], [9.938, 2.694, 22.101], [2.101, 7.945, 20.999], [9.938, 9.693, 22.103], [4.153, 6.297, 16.969], [8.63, 1.189, 15.207], [4.586, 0.869, 18.556], [8.941, 7.632, 15.365], [5.982, 7.948, 22.479], [8.39, 7.882, 17.33], [8.793, 0.944, 22.529], [5.618, 6.185, 18.446], [3.213, 2.694, 20.717], [0.54, 6.306, 18.448], [4.562, 7.991, 18.696], [7.133, 0.84, 18.793], [0.734, 7.947, 22.474], [8.793, 4.445, 22.528], [4.686, 9.693, 22.104], [7.35, 7.945, 21.005], [4.361, 9.6, 16.811], [0.686, 6.2, 20.516], [3.114, 0.865, 16.969], [8.461, 2.695, 20.717], [0.877, 8.751, 14.445], [7.035, 2.67, 16.968], [7.995, 4.531, 16.731], [2.101, 4.445, 21.0], [5.721, 9.66, 18.386], [8.793, 7.944, 22.53], [5.982, 0.946, 22.478], [8.462, 6.196, 20.716], [4.509, 4.364, 18.5], [5.654, 2.613, 18.387], [8.464, 9.694, 20.717], [5.982, 4.446, 22.479], [4.685, 6.194, 22.105], [3.336, 8.184, 14.99], [9.888, 8.012, 18.701], [4.686, 2.693, 22.106], [8.488, 1.253, 17.242], [1.508, 6.418, 16.653], [0.687, 9.699, 20.517], [5.935, 6.199, 20.522], [7.089, 7.907, 18.925], [0.733, 4.446, 22.472], [3.541, 4.445, 22.528], [6.889, 9.238, 16.703], [1.881, 2.713, 16.809], [0.67, 2.655, 18.394], [9.332, 5.917, 17.504], [7.351, 0.944, 21.006], [9.928, 1.028, 18.661], [1.592, 4.509, 18.78], [9.292, 4.648, 15.137], [3.541, 0.944, 22.528], [3.056, 7.992, 17.228], [0.686, 2.699, 20.515], [3.215, 9.695, 20.713], [1.912, 0.993, 18.806], [9.938, 6.194, 22.102], [7.35, 4.445, 21.005], [5.935, 2.7, 20.521], [3.316, 4.273, 16.856], [1.779, 9.639, 17.062], [3.54, 7.944, 22.527], [10.893, 9.764, 18.443], [3.213, 6.195, 20.715], [8.567, 3.012, 13.847], [9.307, 9.66, 14.608], [6.78, 4.156, 14.912], [9.385, 9.78, 16.988], [9.462, 3.116, 17.422], [10.593, 6.388, 14.903], [8.259, 3.995, 11.843], [7.056, 4.549, 18.778], [9.737, 9.698, 12.477], [5.597, 8.035, 15.319]]}, "run_times": ["melt and quench of 2 cells with the learned potential PET-MAD, 64 runs (154 atoms): 1,945 to 4,539 s each on 4 vCPUs (AMD EPYC, Intel Xeon).", "r²SCAN relaxation in VASP, 128 runs (154 atoms): 628 to 22,147 s each on 16 vCPUs (AMD EPYC, Intel Xeon).", "HSE06 single point in VASP, 4 runs (154 atoms): 990 to 1,889 s each on 16 vCPUs (AMD EPYC)."]}